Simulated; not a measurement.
{"formula": "Ag4HgGe2S7", "space_group": "Cc", "property": "point defect", "of": {"defect": "S vacancy", "site": ["S", "4a", 0.3902, 0.1855, 0.6122]}, "method": {"name": "r²SCAN supercell at one k-point, searched from several starting structures in PBEsol, corrected for its size, and set against HSE06's band edges", "program": "VASP 6.6.1, with our DFT code for the band edges and the permittivity, and pydefect 0.10.1 for the correction", "known_error": "Seven anion vacancies' levels were 0.6 eV from measured ones on average; formation energies were 0.5 eV off for Schottky and Frenkel pairs, nearly all in halides, and a like calculation of neutral oxygen vacancies was 0.8 eV off."}, "notes": ["Only the nearest neighbours are listed, so longer bonds may be left out.", "The remaining notes are on the crystal's structure and ground state.", "r²SCAN puts Cu's and Ag's filled d levels too high, so such a compound's gap is typically 0.6 to 1.1 eV too narrow, and can close."], "caution": "Some of these results are doubtful; see the notes after them.", "values": {"host_band_gap_eV": 1.62, "stable_charges": [2, 0], "further_charges_may_be_stable": true, "transition_levels": [{"charges": "+2/0", "above_valence_band_eV": 0.53, "below_conduction_band_eV": 1.09}], "formation_energy_with_fermi_level_at_valence_band_top_eV": {"+2": -0.15, "0": 0.91}, "formation_energy_with_fermi_level_in_mid_gap_eV": 0.91, "growth_for_these_energies": {"favours_the_defect": "most", "chemical_potentials_from_elements_at_0_K_eV": {"S": -0.59}, "in_equilibrium_with": ["elemental Hg", "solid Ag₂GeS₃ from our own calculations"]}, "opposite_growth": {"chemical_potentials_from_elements_at_0_K_eV": {"S": 0.0}, "in_equilibrium_with": ["elemental S"], "adds_to_formation_energy_eV": 0.59}}, "structure": {"cell": {"a": 17.621, "b": 6.818, "c": 10.585, "beta": 92.79}, "sites": [["Ag", "4a", 0, 0.1067, 0], ["Ag", "4a", 0.0644, 0.2815, 0.3645], ["Ag", "4a", 0.2144, 0.3136, 0.0716], ["Ag", "4a", 0.2775, 0.1711, 0.4555], ["Hg", "4a", 0.4293, 0.1648, 0.186], ["Ge", "4a", 0.1385, 0.179, 0.7119], ["Ge", "4a", 0.3487, 0.3291, 0.7844], ["S", "4a", 0.0495, 0.3299, 0.8215], ["S", "4a", 0.1074, 0.1254, 0.1683], ["S", "4a", 0.1638, 0.3384, 0.5404], ["S", "4a", 0.2439, 0.1703, 0.8556], ["S", "4a", 0.3147, 0.3594, 0.2522], ["S", "4a", 0.3902, 0.1855, 0.6122], ["S", "4a", 0.4342, 0.2882, 0.9418]], "relaxed_in": "r²SCAN", "starting_structure": "a calculated one from the Materials Project"}, "ground_state": {"method": "r²SCAN", "program": "our DFT code", "energy_above_hull_meV_per_atom": 3, "magnetic_order": "none"}, "notes_on_the_results": {"notes": ["Charges from +2 to 0 were calculated, in a supercell of 84 atoms whose images lie 10.6 Å apart. There, at one mean-value k-point, away from Γ, VASP relaxed nine defect structures with PBEsol, and then, with r²SCAN, the best at each charge that the defect held. A relaxation stops, often at its first step in the second functional, once it is predicted to gain under 4 meV more in the first or 8 meV in the second, and that gain is counted. One that runs out of steps may have up to 50 meV left. The size correction (after Kumagai and Oba) uses a static permittivity of 11.6 to 14.5 by axis. Of three sites it is on the one that is lowest at a charge of +2, by 0.62 and 0.69 eV in PBEsol. Its other charges were started only there, and on another site its levels may differ. Of the seven sites that S has, only three were calculated.", "Aligned by the mean electrostatic potential, HSE06's valence-band top lies 0.49 eV below r²SCAN's, and its conduction-band bottom 0.21 eV above r²SCAN's, whose gap is 0.92 eV with the supercell's settings. These values leave out spin–orbit coupling, which hardly changes the ground state's gap. Unless it is said below, a deep level stays put while those edges move, so its depth changes by that edge's shift.", "The level (+2/0) takes more than one electron at once, but there the charge +1 lies 0.06 eV higher, so near that a negative U isn't shown.", "At a charge of +2, one Ge atom nearby moves 1.1 Å away from the site, and then has 3 S at 2.16 to 2.25 Å. At a charge of 0, its nearest Ge (at first 2.22 Å away) moves about 0.4 Å inwards, its nearest Ag (at first 2.53 Å away) moves about 0.65 Å outwards, and its nearest Hg (at first 2.60 Å away) moves about 0.65 Å outwards.", "These energies put the crystal 3 meV per atom above its competing phases of other formulas, which is within the functional's error, so it is taken as level with them, which narrows the chemical potentials' range or fixes them.", "At a charge of +2 the defect can capture an electron from the conduction-band bottom, which frees 1.04 eV. Its luminescence isn't settled, since its level (+2/+1) turns on whether one of its orbitals moves with a band edge, which is in doubt, so these numbers are only for information. The atoms then move, by 13.1 amu^½ Å in mass-weighted distance, and give 0.76 eV to phonons, so the emission peaks at 0.28 eV. Of that relaxation, 0.08 eV is the correction for the cell's size, mostly for the ions' polarisation beyond it. The motion and its forces are only those within the cell. By the forces that set off that motion, the phonons' mean energy is 20 meV, and so the Huang–Rhys factor is 38. That makes the band 0.29 eV wide at half its height in the cold, and 0.48 eV at 300 K. The two states' parabolas cross 0.03 eV up, which is the classical barrier to capture without light. Any error in HSE06's gap passes into these energies. This capture is at the level (+2/+1), 0.59 eV above the valence-band top and 1.04 eV below the conduction-band bottom. That isn't among the levels above, since the state at a charge of +1 misses being stable by 0.06 eV where it comes nearest. In that state, with one unpaired electron and 62% of the atoms' spin on one Ge and three S, its nearest Ge (at first 2.22 Å away) moves about 0.05 Å inwards, its nearest Ag (at first 2.53 Å away) moves about 0.75 Å outwards, and its nearest Hg (at first 2.60 Å away) moves about 0.7 Å outwards.", "No run was made at a negative charge, since the search stops where PBEsol shows no level of the defect's own for more electrons, so such a state isn't ruled out.", "A separate search, for the crystal's doping limits, found this defect lower, with a formation energy at the valence-band top of 2.13 eV at a charge of −1 and 3.48 eV at −2, though perhaps on another site. So a stable charge or a level may be missing or wrong here.", "These numbers aren't settled, and are only for information. With the Fermi level at the valence-band top, the formation energy came out at 0.44 eV at a charge of +1.", "With the Fermi level less than 0.07 eV above the valence-band top its energy is below zero, so it would form until it had pushed the Fermi level back."]}, "run_times": {"this_property": ["Our DFT code, HSE06 single point with band energies (28 atoms, 30 k-points, bands at 3 k-points): 9.1 min on 32 vCPUs (AMD EPYC).", "Our DFT code, r²SCAN single point with band energies (28 atoms, 30 k-points, bands at 4 k-points): 18 s on 16 vCPUs (AMD EPYC).", "Our DFT code, r²SCAN DFPT Γ-point phonons, permittivity and Born charges with their ground state (28 atoms, 45 k-points, 144-point k-mesh for the density and further k-points of its own for the field's response): 14 min on 16 vCPUs (AMD EPYC).", "Our DFT code, r²SCAN DFPT Γ-point phonons with their ground state (28 atoms, 162 k-points): 23 min on 16 vCPUs (AMD EPYC).", "pydefect, finite-size charge corrections, 10 runs: 2 to 4 s each on 4 vCPUs (AMD EPYC), summing to 28 s.", "Its runs, timed or not, include those on the perfect crystal, and any on an element, but not those behind its hull of competing phases."]}}